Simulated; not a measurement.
{"formula": "MnPd5Au6", "space_group": "Cmmm", "property": "magnetic ground state among collinear orders", "method": {"name": "r²SCAN", "program": "dft", "known_error": "On metals of V to Ni other than oxides and halides in our tests, it told rightly whether a magnet has a net moment or is an antiferromagnet in 82 of 96, made strong magnets' net moments 14% too large on average, and gave moments to 13 of 22 that have no magnetic order. Its competing phases and elements may have used any of our builds. Put on one zero, their energies agreed within 0.13 meV per atom in nine of ten, but about one magnetic run in fifty ended in another state."}, "notes": ["The moments are spins alone, and a site's is that within a sphere whose radius is about 0.4 of its atom's shortest bond.", "A label such as Pd1 counts that element's sites, in the structure's order.", "The values with spin–orbit coupling rest on a further run, with no atom moved and the spins started along c. All the others leave it out.", "Moments that are too large can reverse the polarisation's sign, as they do in iron.", "In our tests r²SCAN made most magnetic metals' net moments too large, a few by over half. A weak moment can be several times too large, and even a large one may not be real."], "caution": "Some of these results are doubtful; see the notes after them.", "structure": {"cell": {"a": 4.044, "b": 12.093, "c": 7.931}, "sites": [["Mn", "2a", 0, 0, 0], ["Pd", "2d", 0, 0, 0.5], ["Pd", "4i", 0, 0.3374, 0], ["Pd", "4j", 0, 0.3337, 0.5], ["Au", "4l", 0, 0.5, 0.2502], ["Au", "8n", 0, 0.1668, 0.2491]], "relaxed_in": "r²SCAN", "starting_structure": "a calculated one from the Alexandria database"}, "values": {"magnetic_order": "ferromagnetic", "kind_of_order_is_decided_in_this_method": false, "net_moment_μB_per_formula_unit": 4.93, "magnetisation_T": 0.3, "site_moments_μB": {"Mn": 4.33, "Pd1": 0.03, "Pd2": 0.1, "Pd3": 0.05, "Au1": 0.04, "Au2": 0.03}, "spin_polarisation_at_fermi_level_percent": -7, "with_spin_orbit": {"sizes_of_spin_moments_μB": {"Mn": 4.32}, "net_spin_moment_μB_per_formula_unit": 4.9}, "without_it_on_the_same_k_points": {"sizes_of_spin_moments_μB": {"Mn": 4.33}, "net_spin_moment_μB_per_formula_unit": 4.94}, "list_of_orders": [{"order": "parallel spins", "energy_meV_per_magnetic_atom": 0}, {"order": "spins opposed in none of the Mn–Mn pairs at 4.04 Å, none at 6.38 Å and all at 7.93 Å", "energy_meV_per_magnetic_atom": 2.1}, {"order": "spins opposed in none of the Mn–Mn pairs at 4.04 Å, all at 6.38 Å and none at 7.93 Å", "energy_meV_per_magnetic_atom": 7.2}, {"order": "spins opposed in none of the Mn–Mn pairs at 4.04 Å, all at 6.38 Å and all at 7.93 Å", "energy_meV_per_magnetic_atom": 7.5}, {"order": "spins opposed in all of the Mn–Mn pairs at 4.04 Å, half at 6.38 Å and none at 7.93 Å", "energy_meV_per_magnetic_atom": 19.3}]}, "ground_state": {"method": "r²SCAN", "program": "dft", "energy_above_hull_meV_per_atom": 9}, "notes_on_the_results": {"notes": ["By their coarse meshes of k-points, the list's energies can be several meV off.", "The polarisation is averaged over about 0.1 eV, and is negative since it favours the minority spin.", "The magnetic order is undecided, since the lowest states are too close to rank with confidence. One of them has opposed spins and no net moment, and the values are for another.", "This is the lowest state found from seven collinear starts. The list's distances and energies, per Mn, are from rougher runs with fewer k-points, on the structure relaxed from parallel spins. With the full k-points, and relaxed only where that promised a gain, the best other state lies 3.5 meV per Mn higher. The list leaves out further states, from +16.6 up."]}}